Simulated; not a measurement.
{"formula": "La15GdO24", "space_group": "C2", "property": "Mössbauer parameters", "of": {"nucleus": "155Gd"}, "method": {"name": "r²SCAN", "program": "dft", "known_error": "In our tests its isomer shifts missed 17 measured ones by 0.02 mm/s on average, of a range of 0.7."}, "notes": ["The parameters are for atoms at rest. Velocities are for the γ ray of 86.5 keV. The coupling is eQVzz, for the ground level's tabulated quadrupole moment Q of +1270 mb (Stone, IAEA, INDC(NDS)-0833, 2021).", "The isomer shift is against a source in SmPd₃, from the density at the nucleus by a straight line that is fitted to the measured shifts of 17 sites. Thirteen of those sites are in closely related silicides, and none is in an oxide. In our tests on three metals, Vzz was 0.4 to 1.6 times the measured one.", "Spin–orbit coupling is left out, which can move the gradients at and beside Gd. In our tests it moved some heavy elements' by next to nothing, and Bi's in Bi₂Se₃ by over half.", "The gradients are those of the magnetic state, whose order, uneven filling of the orbitals or slight distortion can give a site a gradient or an asymmetry that the structure's symmetry forbids.", "The remaining notes are on the crystal's structure and ground state.", "The gap in r²SCAN is typically 20 to 30% too narrow, by our tests.", "r²SCAN can choose the wrong magnetic order, or give one to a crystal that really has none."], "caution": "The crystal's structure or ground state is in some doubt; see the notes after the results.", "values": {"sites": {"Gd": {"isomer_shift_mm_per_s": 0.53, "quadrupole_coupling_mm_per_s": -4.68, "Vzz_1e21_V_per_m2": -10.6, "asymmetry": 0.14, "Vzz_axis": "at 75° to its shortest bond (to O)"}}}, "structure": {"cell": {"a": 16.01, "b": 11.339, "c": 11.338, "beta": 134.86}, "sites": [["La", "2a", 0, 0.0005, 0], ["La", "2a", 0, 0.5, 0], ["La", "2b", 0, 0.5573, 0.5], ["La", "4c", 0.0006, 0.2776, 0.7494], ["La", "4c", 0.0019, 0.7813, 0.7497], ["La", "4c", 0.2198, 0.0301, 0.4716], ["La", "4c", 0.2222, 0.5286, 0.973], ["La", "4c", 0.2493, 0.2775, 0.7768], ["La", "4c", 0.2484, 0.7808, 0.7193], ["Gd", "2b", 0, 0.0606, 0.5], ["O", "4c", 0.0974, 0.9126, 0.4916], ["O", "4c", 0.1025, 0.1506, 0.2134], ["O", "4c", 0.1024, 0.4068, 0.7128], ["O", "4c", 0.1022, 0.6507, 0.9911], ["O", "4c", 0.1256, 0.1346, 0.769], ["O", "4c", 0.129, 0.4184, 0.2776], ["O", "4c", 0.1282, 0.6415, 0.4794], ["O", "4c", 0.1289, 0.9182, 0.9823], ["O", "4c", 0.1348, 0.1758, 0.5162], ["O", "4c", 0.1394, 0.3799, 0.0175], ["O", "4c", 0.1405, 0.6762, 0.7617], ["O", "4c", 0.14, 0.8804, 0.2638]], "relaxed_in": "r²SCAN", "starting_structure": "a guess, made by putting other elements into another crystal's structure, and relaxing or resizing it with learned potentials"}, "ground_state": {"method": "r²SCAN", "program": "dft", "energy_above_hull_meV_per_atom": 5, "magnetic_order": "ferromagnetic", "kind_of_order_is_decided_in_this_method": false}, "notes_on_the_results": {"notes": ["No hyperfine field is given, since in our tests at Eu and Gd its contact part was 3 to 8 times the whole measured field.", "The remaining notes are on the crystal's structure and ground state.", "The magnetic order is undecided, since the lowest states are too close to rank with confidence. The spins lie 9.8 Å or more apart and hardly couple, so they would be paramagnetic at all but the lowest temperatures."]}, "run_times": {"this_property": ["r²SCAN single point with electric field gradients (40 atoms, 4×4×4 k-mesh, spin-polarised): 3.1 min on 16 vCPUs (AMD EPYC)."]}}